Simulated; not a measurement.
{"step": "chd* → cyclo[CH2CHCHCHCHCH]* + H*", "covered_by": "PhEt*, 3 in the cell, or 1.7 a nm²", "abbreviations": {"PhEt": "ethylbenzene, C8H10", "chd": "1,3-cyclohexadiene, C6H8"}, "face": "Mo(110)", "about": "Part of a network of reactions for the thermal atomic layer deposition of Mo on itself. The slab was cut from the crystal at rev-vdW-DF2's lattice (a = 3.149 Å), and is 6.7 Å thick, with its lowest 50% of atoms held. In rev-vdW-DF2's tests of this slab with Cl, CO and an adatom, a finer k-mesh than the energies' moved an energy of adsorption by up to 0.03 eV (1.5%), a wider cell (where the site was the same) by 0.02 eV (0.8%), and more held layers by 0.02 eV (0.9%), where the percentages are of those energies' mean size. ", "method": "Plane-wave PAW DFT in our DFT code. rev-vdW-DF2 made the structures and vibrations, from starts that learned potentials proposed, and r²SCAN+rVV10, optB88-vdW and RPBE are single points on those structures. optB88-vdW is close kin to rev-vdW-DF2, so their agreement shows little. RPBE has no dispersion, so it binds large fragments too weakly, to the slab and to each other. A star marks what is adsorbed. Energies are electronic, with no zero-point energy unless they say so. PET-MAD ran with D3 dispersion. The slab is Mo100, with its lowest 50 atoms held, in a cell of 1.75 nm² by 25 Å, with a dipole correction. Its k-mesh is 2×2 shifted for structures and 3×3 for energies, which are extrapolated from a Gaussian smearing of 0.2 eV. Each energy had a search for lower electronic states. rev-vdW-DF2's also tested for a magnet, and the other methods have spin only where it found one. In a bond or a structure the slab's atoms are marked (s) and the layer's (l), and z is from the slab's highest atom under the layer alone. Atoms count as bonded within 1.22 times the sum of their covalent radii plus 0.1 Å, and hollows of different stacking aren't told apart. Wavenumbers are with the slab held still, so by the reduced mass the stretch of a bond to one of its atoms is too low, by up to about half where that atom is much the lighter. The layer is held still too, so the stretch of a heavy atom's bond to one of its light atoms can be several times too low. The layer's copies are spectators, and whatever the equation names is added to them. Every structure has that same count, which stay whole on the slab but are arranged anew, and its energy is taken against the layer alone, as its own search arranged it, which needn't be the lowest way. What is added can squeeze the spectators into the rest of a small cell, which can cost more than on a wide face at this coverage. Only a metal atom that is added, bare or in a complex, may bond to spectators, and not if one of its ligands is their like. Any other bond to one counts as another species, and so as another step. Whether such a layer would form, or last at a process's temperature, isn't tested here. Each reactant and product is at its lowest found, in a cell of its own with the whole layer.", "the_layer_alone_in_rev-vdW-DF2": {"copies_by_their_bonds": {"C to 1 Mo (×3); C to 2 Mo (×2); C to 3 Mo": 3}}, "search": "The learned potential PET-MAD began 18 scans and 40 guesses with the bonds half made, tried tops in 64 further arrangements of the spectators, and refined the lowest. DFT tried 3 of its lowest paths, and a lower one may exist. Moves between sites, of the spectators too, are taken to be faster than the step.", "known_errors": ["Against 15 barriers of small molecules on Ru, Rh, Ir and NiAl, derived from measurements (three are those of functionals that match molecular beams, one of them RPBE), the mean absolute error was 0.41 eV (46% of the mean size) in rev-vdW-DF2, 0.50 (55%) in r²SCAN+rVV10, 0.35 (39%) in optB88-vdW and 0.16 (18%) in RPBE. On average rev-vdW-DF2 put the 7 from the gas 0.56 eV (77%) too low, the 5 splittings on the surface 0.29 eV (31%) too low and the 3 recombinations 0.28 eV (22%) too high. In rev-vdW-DF2, 29 differences between them of over 0.2 eV (0.87 on average) were 58% off, and 86% had the right sign. So rev-vdW-DF2 missed our pass mark (0.2 eV and 25%, with differences under 50% off and 85% right in sign). RPBE met it. Trends between faces are barely tested. No measured case had a halogen, a precursor or a large ligand, or was on Mo or a silicide.", "That check is of clean faces. Among spectators only two values were checked, water's binding among O on Ru and CO's barrier to burning among O on Rh (with 0.44 of a layer, against the measured 0.5), and the mean absolute error was 0.18 eV (20% of the mean size) in rev-vdW-DF2, 0.33 (37%) in r²SCAN+rVV10, 0.18 (21%) in optB88-vdW and 0.27 (30%) in RPBE. These are too few for a pass.", "A lower arrangement may exist. A fragment that is no step's reactant has seldom had such a start.", "Of 161 random states and tops on covered faces, a search twice as long from another seed found one lower by over 0.1 eV for 29 (18%), by 1.12 eV at most, and only a higher one for 25. It found one for 1 of the 2 that had none.", "In 14 random cases with no spin in the narrower cells, VASP's r²SCAN+rVV10 gave the saddles' heights over their two ends within 0.008 eV of this program's on average (1.0% of their mean size), and 0.04 eV at worst."], "outcome": "The top is a saddle that was converged on DFT's forces, with a negative curvature along its mode. DFT relaxations from its two sides gave the structures before and after it. Those could stop at 0.05 eV/Å, so either may be a shelf and no true minimum.", "top_above_the_reactants_eV": {"covered": {"rev-vdW-DF2": 0.3, "r²SCAN+rVV10": 0.35, "optB88-vdW": 0.32, "RPBE": 0.36, "range": "0.06 eV, 18% of their mean size (0.05 eV without RPBE)"}, "clean": {"rev-vdW-DF2": 0.24, "r²SCAN+rVV10": 0.27, "optB88-vdW": 0.27, "RPBE": 0.29}}, "top_above_the_free_molecule_eV": {"covered": {"rev-vdW-DF2": -1.94, "r²SCAN+rVV10": -2.19, "optB88-vdW": -1.8, "RPBE": 0.12, "range": "2.31 eV, 153% of their mean size (0.39 eV without RPBE)", "signs": "differ, but only by RPBE's"}, "clean": {"rev-vdW-DF2": -2.43, "r²SCAN+rVV10": -2.77, "optB88-vdW": -2.18, "RPBE": -0.71}}, "rise_of_the_top_from_the_clean_face_eV": {"rev-vdW-DF2": 0.49, "r²SCAN+rVV10": 0.59, "optB88-vdW": 0.38, "RPBE": 0.83, "range": "0.45 eV, 79% of their mean size (0.21 eV without RPBE)", "signs": "agree"}, "rates": {"about": "By transition-state theory, at kT/h over the highest in free energy of the top and the two sides, with no tunnelling, diffusion or count of equivalent paths. Where two fragments meet, a constant is per site, and is to be multiplied by both coverages. The adsorbate's atoms vibrate harmonically on a rigid slab, with imaginary modes and those under 50 cm⁻¹ raised to that, which understates the entropy of what is loosely bound. They leave out the layer's own vibrations and the entropy of its arrangements. The products apart have no energy here, so no rise to them is counted.", "°C": [200, 300, 400], "forward": {"rev-vdW-DF2_zero_point_change_to_the_top_eV": -0.12, "rev-vdW-DF2_prefactor_over_the_top_at_300_°C_per_s": "1.2e+13", "log10_rate_constant_per_s": {"rev-vdW-DF2": [11.1, 11.5, 11.8], "r²SCAN+rVV10": [10.6, 11.1, 11.5], "optB88-vdW": [10.9, 11.4, 11.7], "RPBE": [10.5, 11.0, 11.4], "range": [0.6, 0.5, 0.4], "range_without_RPBE": [0.5, 0.4, 0.3]}}, "from_the_gas": {"about": "Of an ideal gas that is trapped at every collision, and then either leaves or takes this step, on 15 sites a nm². It assumes a free way to where the path begins, which may be a ready hole in the layer, so the real chance may be orders of magnitude lower.", "collisions_per_site_and_s_at_10_Pa": [9000.0, 8200.0, 7600.0], "log10_chance_per_collision_if_the_way_in_is_free": {"rev-vdW-DF2": [0.0, 0.0, 0.0], "r²SCAN+rVV10": [0.0, 0.0, 0.0], "optB88-vdW": [0.0, 0.0, 0.0], "RPBE": [-5.2, -5.1, -5.1], "range": [5.2, 5.1, 5.1], "range_without_RPBE": [0.0, 0.0, 0.0]}}}, "in_rev-vdW-DF2": {"apart": {"chd*": "C to 1 Mo (×3); C to 2 Mo (×2); H to 1 Mo", "H*": "H to 3 Mo"}, "along_the_path": {"before": {"eV_against_the_top_on_the_structures_mesh": -0.15, "parting_C10–H12_Å": 1.18, "bonded": "C to 1 Mo (×3); C to 2 Mo (×2); H to 1 Mo"}, "top": {"eV_against_the_top_on_the_structures_mesh": 0.0, "parting_C10–H12_Å": 1.5, "bonded": "C to 1 Mo (×3); C to 2 Mo (×2); H to 1 Mo"}, "after": {"eV_against_the_top_on_the_structures_mesh": -0.39, "parting_C10–H12_Å": 2.29, "bonded": "C to 1 Mo (×3); C to 2 Mo (×2); H to 3 Mo"}}, "at_the_top": {"bonds_to_the_slab_Å": {"C1–Mo(s)": [2.17], "C3–Mo(s)": [2.52, 2.55], "C5–Mo(s)": [2.24], "C10–Mo(s)": [2.38], "H12–Mo(s)": [1.8], "C13–Mo(s)": [2.4, 2.61]}, "own_bonds_Å": {"C1–C3": 1.45, "C3–C5": 1.46, "C5–C7": 1.52, "C7–C10": 1.52, "C1–C13": 1.48, "C10–C13": 1.47}, "bader_charge_e": -1.11, "bader_charges_e": {"C1": -0.21, "C3": -0.21, "C5": -0.22, "C7": 0.06, "C10": -0.1, "C13": -0.23}, "work_function_eV": {"the_layer_alone": 3.58, "with_it": 3.41}, "wavenumbers_cm-1": "869i 115 132 175 225 240 299 409 461 486 507 542 610 651 737 787 818 852 891 903 931 986 1040 1065 1085 1105 1173 1215 1260 1305 1316 1327 1340 1411 1751 2834 2885 2896 2972 2990 2999 3052", "to_the_nearest_spectators_Å": ["H11–H(l) 1.94", "H6–H(l) 2.03", "H4–H(l) 2.19"], "structure_Å": "C1 0.00 0.00 2.14; H2 0.75 -0.62 2.64; C3 0.18 1.44 2.07; H4 1.17 1.81 2.36; C5 -0.96 2.34 2.20; H6 -0.67 3.30 2.65; C7 -2.17 1.70 2.87; H8 -3.05 2.36 2.82; H9 -1.95 1.55 3.95; C10 -2.51 0.34 2.28; H11 -3.31 -0.17 2.84; H12 -3.49 0.81 1.24; C13 -1.37 -0.52 1.97; H14 -1.48 -1.59 2.23; Mo(s) 0.21 0.04 -0.03; Mo(s) -0.73 2.59 -0.01; Mo(s) -2.52 0.03 -0.07; H(l) -3.82 -2.04 2.73; H(l) -2.43 4.28 2.37; H(l) 2.89 3.09 2.85"}}, "notes": ["Some of the clean face's values are from a cell of another width."], "doubts": ["The barrier to getting through the layer from the gas has no estimate here, and may be what limits this step."], "run_times": ["a search for a fragment's layers with the learned potential PET-MAD (226 atoms): 3,383 s on 16 vCPUs (AMD EPYC).", "anneals by molecular dynamics, and relaxations with a learned potential, and not DFT (154 atoms): 136 s on one shared H100.", "relaxations with a learned potential, and not DFT (154 atoms): 2 s on one shared H100.", "rev-vdW-DF2 relaxation of a slab in our DFT code, 5 runs (154 atoms): 256 to 524 s each on 16 vCPUs (AMD EPYC).", "a run of our DFT code that needed more memory, 2 runs (154 to 168 atoms): 186 to 855 s each on 16 vCPUs (AMD EPYC, Intel Xeon).", "rev-vdW-DF2 single point on a slab in our DFT code, with a search for lower electronic states, 2 runs (154 to 168 atoms): 259 to 418 s each on 32 vCPUs (AMD EPYC, Intel Xeon).", "a search for a fragment's poses with the learned potential PET-MAD (114 atoms): 567 s on 16 vCPUs (AMD EPYC).", "a search for a step's saddles with the learned potential PET-MAD, 2 runs (114 to 168 atoms): 811 to 1,260 s each on 16 vCPUs (Intel Xeon).", "a search for a fragment's poses among spectators with the learned potential PET-MAD (168 atoms): 1,163 s on 16 vCPUs (Intel Xeon).", "rev-vdW-DF2 search for a saddle and its ends in our DFT code, with the learned potential PET-MAD choosing the steps (168 atoms): 2,492 s on 16 vCPUs (Intel Xeon).", "rev-vdW-DF2 single point on a slab in our DFT code, with a search for lower electronic states, 2 runs (154 atoms): 61 to 548 s each on 16 vCPUs (AMD EPYC).", "r²SCAN+rVV10 single point on a slab in our DFT code, with a search for lower electronic states, 2 runs (154 to 168 atoms): 332 to 466 s each on 16 vCPUs (AMD EPYC).", "optB88-vdW single point on a slab in our DFT code, with a search for lower electronic states, 2 runs (154 to 168 atoms): 117 to 175 s each on 16 vCPUs (AMD EPYC).", "RPBE single point on a slab in our DFT code, with a search for lower electronic states, 2 runs (154 to 168 atoms): 88 to 99 s each on 16 vCPUs (AMD EPYC).", "rev-vdW-DF2 force constants of an adsorbate by finite differences in our DFT code, 3 runs (168 atoms): 1,151 to 1,619 s each on 16 vCPUs (AMD EPYC, Intel Xeon)."]}